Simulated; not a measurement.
{"formula": "Ba2MnSi2O7", "space_group": "C2/c", "property": "magnetic ordering temperature, exchange couplings and magnons", "method": {"name": "r²SCAN+U (U = 1.7 eV on Mn) fit to collinear orders' energies, with a classical Monte Carlo", "program": "The DFT code and UppASD 6.0.2", "known_error": "On oxides and fluorides with a U it was mostly too low, and came within a quarter of the measured ordering temperature for 7 of 9 in our first test but only 1 of 11 in a second, where it gave 0.1 to 2 times the measured one, and it was far too high for a ferromagnetic iodide."}, "notes": ["These values belong to the calculated collinear order, which may well not be the real one, and another order would have others.", "The couplings are from the energies of collinear orders, with the relaxed crystal held. 16 runs were made, in cells of up to 48 atoms. The k-meshes have 16 to 30 points.", "The model leaves out anisotropy, which can hold a collinear order against a small gain.", "The Curie–Weiss temperature is much rougher than an ordering temperature, and can have the wrong sign where couplings compete.", "A coupling's neighbours are the number of such pairs that an atom of its first site has, on average.", "With the same couplings, quantum spins S would have mean-field and Curie–Weiss temperatures (S + 1)/S times as large as these classical ones.", "With a U the couplings and magnons may still be too strong. Classical spins order too low, which can hide that in the temperature.", "The remaining notes are on the crystal's structure and ground state.", "In our tests on oxides of divalent Mn or Ni, the gap in r²SCAN with a U was mostly too narrow, by up to 1.8 eV.", "r²SCAN+U can choose the wrong magnetic order, or give one to a crystal that really has none."], "caution": "Some of these results are doubtful; see the notes after them.", "structure": {"cell": {"a": 8.539, "b": 10.72, "c": 8.626, "beta": 111.48}, "sites": [["Ba", "8f", 0.2255, 0.0419, 0.4739], ["Mn", "4e", 0, 0.7387, 0.25], ["Si", "8f", 0.113, 0.2848, 0.1398], ["O", "4e", 0, 0.3339, 0.25], ["O", "8f", 0.0269, 0.3558, 0.962], ["O", "8f", 0.1113, 0.1348, 0.1329], ["O", "8f", 0.2026, 0.153, 0.7633]], "relaxed_in": "r²SCAN+U (U = 1.7 eV on Mn)", "starting_structure": "a calculated one from the Open Quantum Materials Database"}, "values": {"neel_temperature_K": null, "mean_field_temperature_K": null, "curie_weiss_temperature_K": -14, "model_keeps_the_order": false, "magnon_bandwidth_meV": null, "mean_spins_with_what_they_induce_μB": {"Mn": 5.0}, "chief_couplings": [{"pair": "Mn–Mn", "distance_Å": 4.84, "neighbours": 2, "spins": "opposed", "J_meV": -1.7}, {"pair": "Mn–Mn", "distance_Å": 6.69, "neighbours": 2, "spins": "opposed", "J_meV": 0.02}, {"pair": "Mn–Mn", "distance_Å": 6.85, "neighbours": 4, "spins": "parallel", "J_meV": -0.02}, {"pair": "Mn–Mn", "distance_Å": 7.07, "neighbours": 2, "spins": "opposed", "J_meV": 0.0}, {"pair": "Mn–Mn", "distance_Å": 7.1, "neighbours": 2, "spins": "opposed", "J_meV": -0.01}, {"pair": "Mn–Mn", "distance_Å": 8.54, "neighbours": 2, "spins": "parallel", "J_meV": -0.02}, {"pair": "Mn–Mn", "distance_Å": 8.63, "neighbours": 2, "spins": "parallel", "J_meV": -0.01}]}, "ground_state": {"method": "r²SCAN+U", "program": "dft", "energy_above_hull_meV_per_atom": 7, "magnetic_order": "antiferromagnetic"}, "notes_on_the_results": {"notes": ["They are fitted to E = −Σ J e·e over pairs of unit vectors, so a positive J favours parallel spins. There are 7 couplings, out to 8.6 Å, which take in those of longer bonds. The fit misses the energies by 0.00 meV per spin, where those energies span 3.5 meV per spin. One of the orders lies 0.11 meV per spin below the calculated order.", "All of one atom's couplings add up to: Mn +3.25 meV. In such a sum each counts as positive where it favours this order. In the model, parallel spins lie 3.4 meV per spin above this order, with the structure held.", "Cooled in UppASD, the model ends in a spiral or canted state, 0.11 meV per spin below this order. That gain is 6.5% of the cooled state's energy. In that state the Mn–Mn pairs at 6.69 Å that are opposed in this order have a mean cosine of +0.59, and the Mn–Mn pairs at 6.85 Å that are parallel in this order have a mean cosine of −0.60.", "In a classical Monte Carlo (UppASD) the cooled state orders at 2.3 K, against 13 K in mean field. Since that state isn't the collinear order that was calculated, neither of its temperatures is given as a value. Its couplings of over a twentieth of the strongest join the spins only into chains. The Monte Carlo's figure then rests on what little holds the order together, and on the shape of the sample that was simulated, so it isn't given as a value. Whether and where the real crystal orders would also depend on quantum fluctuations and on the anisotropy, which is left out.", "The remaining notes are on the crystal's structure and ground state.", "The crystal lies 7 meV per atom above another structure of this formula, one from OQMD in space group P-42_1m."]}, "run_times": {"this_property": ["r²SCAN+U single point, 16 runs (spin-polarised): from 9 s (24 atoms, 30 k-points) to 25 s (48 atoms, 18 k-points) on 16 vCPUs (AMD EPYC), summing to 4.3 min.", "UppASD, classical Heisenberg Monte Carlo temperature scan with the model's ground state (2 spins and 16 couplings per cell, supercells of some thousands of spins): 1.7 min on 16 vCPUs (AMD EPYC).", "Together these used 97 vCPU-minutes."]}}